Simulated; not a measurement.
{"formula": "LaNiN3", "space_group": "C2/m", "property": "electric field gradients and quadrupole couplings", "method": {"name": "r²SCAN", "program": "our DFT code", "known_error": "In our tests on 74 crystals, 83 quadrupole couplings of various elements lay typically 10% from the measured ones, and within 25% four times in five, though small ones can be far off."}, "notes": ["The gradients are for atoms at rest. Vzz is the tensor's principal value of largest size. A coupling is the size of eQVzz/h, for the isotope's tabulated quadrupole moment Q (Stone, IAEA, INDC(NDS)-0833, 2021). A site's number counts its element's sites in the structure's order.", "The gradient at Ni is less sure than the known error says. In our repeats of gradients over 0.3 × 10²¹ V/m² that passed our other checks, our DFT code's and VASP's sizes differed by over a quarter at 17 of 48 sites of Ni and 12 of 44 of Ir, against 4% of all others."], "caution": "The crystal's structure or ground state is in some doubt; see the notes after the results.", "values": {"sites": {"La": {"Vzz_1e21_V_per_m2": -11.9, "asymmetry": 0.27, "isotope": "139La", "quadrupole_coupling_size_MHz": 59.4, "highest_NQR_line_MHz": 12.6}, "Ni": {"Vzz_1e21_V_per_m2": -10.7, "asymmetry": 0.63, "isotope": "61Ni", "quadrupole_coupling_size_MHz": 42.0, "highest_NQR_line_MHz": 22.3}, "N1": {"Vzz_1e21_V_per_m2": 3.34, "asymmetry": 0.72, "Vzz_axis": "along b", "isotope": "14N", "quadrupole_coupling_size_MHz": 1.65, "highest_NQR_line_MHz": 1.54}, "N2": {"Vzz_1e21_V_per_m2": 1.63, "asymmetry": 0.03, "Vzz_axis": "along a", "isotope": "14N", "quadrupole_coupling_size_MHz": 0.805, "highest_NQR_line_MHz": 0.609}, "N3": {"Vzz_1e21_V_per_m2": -5.49, "asymmetry": 0.45, "Vzz_axis": "towards a neighbouring N", "isotope": "14N", "quadrupole_coupling_size_MHz": 2.71, "highest_NQR_line_MHz": 2.34}}}, "structure": {"cell": {"a": 10.706, "b": 3.96, "c": 7.822, "beta": 105.59}, "sites": [["La", "4i", 0.1584, 0, 0.3139], ["Ni", "4i", 0.4392, 0, 0.3266], ["N", "4i", 0.3515, 0, 0.952], ["N", "4i", 0.3702, 0, 0.5256], ["N", "4i", 0.3879, 0, 0.105]], "relaxed_in": "r²SCAN", "starting_structure": "a calculated one, made by putting other elements into a structure from the Materials Project or the Crystallography Open Database and relaxing it with the learned potential PET-OMat"}, "ground_state": {"method": "r²SCAN", "program": "our DFT code", "energy_above_hull_meV_per_atom": 48, "magnetic_order": "none"}, "notes_on_the_results": {"notes": ["By Löwdin's projections, N1's p orbital along the axis of Vzz holds 1.17 electrons, and the two across it 1.25 each on average; N2's p orbital along the axis of Vzz holds 1.38 electrons, and the two across it 1.43 each on average; N3's p orbital along the axis of Vzz holds 1.30 electrons, and the two across it 1.19 each on average. These counts move charge from anions to cations, so they compare only between sites with like neighbours, and to about 0.03 electron. In our tests an imbalance of under 0.2 electron followed the gradient poorly.", "The remaining notes are on the crystal's structure and ground state.", "In r²SCAN, a gap as narrow as this crystal's is often half the real one, or less."]}, "run_times": {"this_property": ["Our DFT code, r²SCAN single point with electric field gradients (10 atoms, 240 k-points): 21 s on 4 vCPUs (AMD EPYC).", "Our DFT code, r²SCAN single point (10 atoms, 240 k-points): 28 s on 4 vCPUs (AMD EPYC).", "Together these used 3.3 vCPU-minutes."]}}